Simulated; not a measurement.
{"formula": "Ca2ZnSnO5", "space_group": "Cmc2_1", "property": "electric field gradients and quadrupole couplings", "method": {"name": "r²SCAN", "program": "dft", "known_error": "In our tests on 74 crystals, 83 quadrupole couplings of various elements lay typically 10% from the measured ones, and within 25% four times in five, though small ones can be far off."}, "notes": ["The gradients are for atoms at rest. Vzz is the tensor's principal value of largest size. A coupling is the size of eQVzz/h, for the isotope's tabulated quadrupole moment Q (Stone, IAEA, INDC(NDS)-0833, 2021). A site's number counts its element's sites in the structure's order.", "Spin–orbit coupling is left out, which can move the gradients at and beside Sn. In our tests it moved some heavy elements' by next to nothing, and Bi's in Bi₂Se₃ by over half.", "The remaining notes are on the crystal's structure and ground state.", "The gap in r²SCAN is typically 20 to 30% too narrow, by our tests."], "caution": "Some of these results are doubtful; see the notes after them.", "structure": {"cell": {"a": 3.209, "b": 13.548, "c": 10.451}, "sites": [["Ca", "4a", 0, 0.1138, 0], ["Ca", "4a", 0, 0.1216, 0.4506], ["Zn", "4a", 0, 0.4904, 0.2413], ["Sn", "4a", 0, 0.228, 0.7044], ["O", "4a", 0, 0.0773, 0.681], ["O", "4a", 0, 0.2747, 0.3356], ["O", "4a", 0, 0.2796, 0.0681], ["O", "4a", 0, 0.3748, 0.6699], ["O", "4a", 0, 0.4977, 0.9277]], "relaxed_in": "r²SCAN", "starting_structure": "a calculated one from the Alexandria database"}, "values": {"sites": {"Ca1": {"Vzz_1e21_V_per_m2": 4.47, "asymmetry": 0.92, "isotope": "43Ca", "quadrupole_coupling_size_MHz": 4.41, "highest_NQR_line_MHz": 0.86}, "Ca2": {"Vzz_1e21_V_per_m2": 3.76, "asymmetry": 0.94, "isotope": "43Ca", "quadrupole_coupling_size_MHz": 3.71, "highest_NQR_line_MHz": 0.721}, "Zn": {"Vzz_1e21_V_per_m2": 1.9, "asymmetry": 0.84, "Vzz_axis": "towards a neighbouring O", "isotope": "67Zn", "quadrupole_coupling_size_MHz": 5.61, "highest_NQR_line_MHz": 1.52}, "Sn": {"Vzz_1e21_V_per_m2": -8.97, "asymmetry": 0.9}, "O1": {"Vzz_1e21_V_per_m2": 5.19, "asymmetry": 0.73, "isotope": "17O", "quadrupole_coupling_size_MHz": 3.21, "highest_NQR_line_MHz": 0.888}, "O2": {"Vzz_1e21_V_per_m2": 7.12, "asymmetry": 0.85, "isotope": "17O", "quadrupole_coupling_size_MHz": 4.41, "highest_NQR_line_MHz": 1.19}, "O3": {"Vzz_1e21_V_per_m2": -6.83, "asymmetry": 0.72, "isotope": "17O", "quadrupole_coupling_size_MHz": 4.23, "highest_NQR_line_MHz": 1.17}, "O4": {"Vzz_1e21_V_per_m2": 8.19, "asymmetry": 0.57, "isotope": "17O", "quadrupole_coupling_size_MHz": 5.07, "highest_NQR_line_MHz": 1.44}, "O5": {"Vzz_1e21_V_per_m2": 4.56, "asymmetry": 0.13, "isotope": "17O", "quadrupole_coupling_size_MHz": 2.82, "highest_NQR_line_MHz": 0.844}}}, "ground_state": {"method": "r²SCAN", "program": "dft", "energy_above_hull_meV_per_atom": 79, "magnetic_order": "none"}, "notes_on_the_results": {"notes": ["Where the asymmetry is near 1, Vzz's sign and axis say little."]}, "run_times": {"this_property": ["r²SCAN single point with electric field gradients (18 atoms, 180 k-points): 34 s on 4 vCPUs (AMD EPYC)."]}}